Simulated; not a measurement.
{"formula": "HoErO2S", "space_group": "P3m1", "property": "band gap", "method": {"name": "HSE06, without phonons or spin–orbit coupling", "program": "our DFT code", "known_error": "In our tests on crystals other than halides to which it gave 4 to 6 eV, HSE06 missed 14 measured band gaps by 0.4 eV on average, nearly always too narrow, and 28 edges of absorption by as much, either way."}, "notes": ["Real 4f levels can lie within the gap, and absorb light below it.", "The remaining notes are on the crystal's structure and ground state.", "Ho and Er are calculated as trivalent, with their 4f electrons held in the core, so those moments and levels are left out. Their PAW files are pslibrary's, regenerated with an added f projector that was set by agreement with VASP."], "structure": {"cell": {"a": 3.75, "c": 6.537}, "sites": [["Ho", "1a", 0, 0, 0], ["Er", "1b", "1/3", "2/3", 0.433], ["O", "1a", 0, 0, 0.3466], ["O", "1b", "1/3", "2/3", 0.0888], ["S", "1c", "2/3", "1/3", 0.7156]], "relaxed_in": "r²SCAN", "starting_structure": "a calculated one from the Open Quantum Materials Database"}, "values": {"band_gap_eV": 4.14, "gap_type": "indirect", "valence_top_at": "A", "conduction_bottom_at": "K", "least_direct_gap_eV": 4.31, "least_direct_gap_at": "Γ"}, "ground_state": {"method": "r²SCAN", "program": "our DFT code", "energy_above_hull_meV_per_atom": 0, "band_gap_eV": 3.43, "magnetic_order_without_4f_moments": "none"}, "run_times": {"this_property": ["Our DFT code, HSE06 single point with band energies (5 atoms, 75 k-points, bands at 3 k-points): 13 s on 16 vCPUs (Intel Xeon)."]}}